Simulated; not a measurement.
{"formula": "K8BeZr6Cl20", "space_group": "Fm-3m", "property": "electric field gradients and quadrupole couplings", "method": {"name": "r²SCAN+rVV10", "program": "dft", "known_error": "In our tests on 74 crystals, 83 quadrupole couplings of various elements lay typically 10% from the measured ones, and within 25% four times in five, though small ones can be far off."}, "notes": ["The gradients are for atoms at rest. Vzz is the tensor's principal value of largest size. A coupling is the size of eQVzz/h, for the isotope's tabulated quadrupole moment Q (Stone, IAEA, INDC(NDS)-0833, 2021). A site's number counts its element's sites in the structure's order.", "The remaining notes are on the crystal's structure and ground state.", "The gap of a halide in r²SCAN+rVV10 is typically 25 to 35% too narrow, by our tests."], "values": {"sites": {"K": {"Vzz_1e21_V_per_m2": -3.31, "asymmetry": 0.0, "isotope": "39K", "quadrupole_coupling_size_MHz": 4.83, "highest_NQR_line_MHz": 2.41}, "Be": {"Vzz_1e21_V_per_m2": 0.0}, "Zr": {"Vzz_1e21_V_per_m2": -13.7, "asymmetry": 0.0, "isotope": "91Zr", "quadrupole_coupling_size_MHz": 58.4, "highest_NQR_line_MHz": 17.5}, "Cl1": {"Vzz_1e21_V_per_m2": 0.0}, "Cl2": {"Vzz_1e21_V_per_m2": 3.91, "asymmetry": 0.0, "Vzz_axis": "along ⟨100⟩ (towards a neighbouring Zr)", "isotope": "35Cl", "quadrupole_coupling_size_MHz": 7.72, "highest_NQR_line_MHz": 3.86}, "Cl3": {"Vzz_1e21_V_per_m2": -4.19, "asymmetry": 0.14, "Vzz_axis": "along ⟨100⟩", "isotope": "35Cl", "quadrupole_coupling_size_MHz": 8.27, "highest_NQR_line_MHz": 4.15}}}, "structure": {"cell": {"a": 15.4}, "sites": [["K", "32f", 0.3597, 0.3597, 0.3597], ["Be", "4a", 0, 0, 0], ["Zr", "24e", 0.1516, 0, 0], ["Cl", "8c", 0.25, 0.25, 0.25], ["Cl", "24e", 0.3241, 0, 0], ["Cl", "48h", 0, 0.1679, 0.1679]], "relaxed_in": "r²SCAN+rVV10", "starting_structure": "a guess, made by putting other elements into another crystal's structure, and relaxing or resizing it with learned potentials"}, "ground_state": {"method": "r²SCAN+rVV10", "program": "dft", "energy_above_hull_meV_per_atom": 0, "magnetic_order": "none"}, "notes_on_the_results": {"notes": ["By Löwdin's projections, Cl2's p orbital along the axis of Vzz holds 1.82 electrons, and the two across it 1.93 each on average; Cl3's p orbital along the axis of Vzz holds 1.88 electrons, and the two across it 1.79 each on average. These counts move charge from anions to cations, so they compare only between sites with like neighbours, and to about 0.03 electron. In our tests an imbalance of under 0.2 electron followed the gradient poorly."]}, "run_times": {"this_property": ["r²SCAN+rVV10 single point with electric field gradients (35 atoms, 4×4×4 k-mesh): 12 s on 16 vCPUs (Intel Xeon).", "r²SCAN+rVV10 single point (35 atoms, 4×4×4 k-mesh): 23 s on 16 vCPUs (Intel Xeon).", "Together these used 9.3 vCPU-minutes."]}}